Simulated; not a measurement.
{"formula": "Zr2O(AsO4)2", "space_group": "C2/m", "property": "relaxed structure and formation energy", "method": {"name": "r²SCAN", "program": "dft", "known_error": "On oxides and halides in our tests, it missed measured formation enthalpies by 0.07 eV per atom and volumes by 1% on average. Its competing phases and elements may have used any of our builds. Put on one zero, their energies agreed within 0.13 meV per atom in nine of ten, but about one magnetic run in fifty ended in another state."}, "notes": ["A learned potential took the relaxation's first steps, and DFT finished it. No distortion of lower symmetry was looked for, except any that an order of spins or orbitals brings, so the crystal may be unstable against one.", "The hull is built from a list of measured and predicted phases of these elements, in the same method. Most of those were relaxed by a learned potential and then loosely by DFT, which in a few left the potential's cell as it was.", "In our tests the cohesive energies of 22 transition metals missed by 0.4 eV per atom on average, and a compound carries its elements' errors in proportion.", "A label such as Zr1 counts that element's sites, in the structure's order.", "The formation energy is relative to ω-Zr (lower in r²SCAN than its usual form), black As (not its usual form) and O₂ molecules.", "The gap in r²SCAN is typically 20 to 30% too narrow, by our tests."], "values": {"formation_energy_eV_per_atom": -2.461, "energy_above_hull_meV_per_atom": 0, "cohesive_energy_eV_per_atom": 5.74, "band_gap_eV": 5.14, "gap_is_direct": false, "least_direct_gap_eV": 5.19, "density_g_per_cm3": 4.25, "volume_Å3_per_atom": 14.3, "magnetic_order": "none", "dimensions_of_bonding": 3, "is_polar": false, "nearest_neighbours_Å": {"As–O": 1.65, "Zr–O": 2.01}, "neighbours": {"Zr1": "7 O at 2.06 to 2.33 Å [ZrO₇ pentagonal bipyramid]", "Zr2": "6 O at 2.01 to 2.15 Å [ZrO₆ octahedron, angles 73 to 114°]", "As1 and As2": "4 O at 1.65 to 1.71 Å [AsO₄ tetrahedron, angles 93 to 115°]", "O1": "3 Zr (1 at 2.01, 1 at 2.10 and 1 at 2.15 Å)", "O2 and O3": "1 As at 1.70 to 1.71 Å and 2 Zr at 2.15 to 2.33 Å", "O4, O5, O6 and O7": "1 As at 1.65 to 1.69 Å and 1 Zr at 2.04 to 2.08 Å (As–O–Zr 137 to 149°)"}, "shortest_distances_of_other_pairs_Å": {"Zr–Zr": 3.24}, "lowest_mixture_of_other_formulas": [{"formula": "ZrAs2O7", "space_group": "P2_1/c", "share_of_atoms": 0.769, "formation_energy_eV_per_atom": -2.053, "structure_is_by_analogy": true}, {"formula": "ZrO2", "space_group": "P2_1/c", "share_of_atoms": 0.231, "formation_energy_eV_per_atom": -3.742, "structure_is_from": "the Materials Project"}], "energy_above_that_mixture_meV_per_atom": -18}, "structure": {"cell": {"a": 14.041, "b": 6.864, "c": 10.437, "beta": 132.33}, "sites": [["Zr", "4i", 0.0447, 0, 0.3599], ["Zr", "4i", 0.1502, 0, 0.0946], ["As", "4i", 0.25, 0, 0.8375], ["As", "4i", 0.373, 0, 0.5437], ["O", "4i", 0.042, 0, 0.1564], ["O", "4i", 0.1115, 0, 0.6247], ["O", "4i", 0.168, 0, 0.9055], ["O", "4i", 0.2446, 0, 0.5265], ["O", "4i", 0.3221, 0, 0.3444], ["O", "8j", 0.0377, 0.3003, 0.3509], ["O", "8j", 0.1608, 0.3019, 0.0969]], "relaxed_in": "r²SCAN", "before_relaxation": {"source": "a guess, made by putting other elements into another crystal's structure, and relaxing or resizing it with learned potentials", "space_group": "C2/m", "cell": {"a": 14.162, "b": 6.842, "c": 10.501, "beta": 132.29}, "sites": [["Zr", "4i", 0.0449, 0, 0.3598], ["Zr", "4i", 0.1486, 0, 0.0929], ["As", "4i", 0.2465, 0, 0.8363], ["As", "4i", 0.3704, 0, 0.5411], ["O", "4i", 0.0422, 0, 0.1561], ["O", "4i", 0.1106, 0, 0.6241], ["O", "4i", 0.1632, 0, 0.9009], ["O", "4i", 0.2432, 0, 0.5243], ["O", "4i", 0.3183, 0, 0.3421], ["O", "8j", 0.0396, 0.3008, 0.3536], ["O", "8j", 0.1645, 0.3013, 0.0961]]}}, "notes_on_the_results": {"notes": ["Through its 7 O, Zr1 shares edges with 2 Zr and 1 As, and corners with 1 Zr and 4 As. Through its 6 O, Zr2 shares edges with 2 Zr, and corners with 1 Zr (Zr–O–Zr 145°) and 4 As. Through its 4 O, As1 shares an edge with 1 Zr, and corners with 4 Zr. Through its 4 O, As2 shares corners with 4 Zr.", "Learned potentials relaxed some other structures of this formula and put them higher, and DFT didn't calculate them, so one may still be lower. The nearest is in space group Cmce, and is estimated to lie about 5 meV per atom higher.", "The relaxed crystal is itself among the listed phases, one built by analogy with a form of Zr₂P₂O₉.", "No moments survive from a start with parallel spins.", "The band gap is indirect, from a point near k = (0.78, 0, −0.67) to a point near k = (0.8, 0.4, −0.34). The least direct gap lies at a point near k = (0.78, 0, −0.67). Here k is in the reciprocal axes of the conventional cell."]}, "run_times": {"relaxation_and_ground_state": ["The learned potential PET-MAD, first guess at the structure, which DFT may not use (26 atoms): 14 s on 4 vCPUs (Intel Xeon).", "r²SCAN single point, 2 runs (26 atoms): 12 s (36 k-points, spin-polarised) and 16 s (108 k-points) on 16 vCPUs (AMD EPYC).", "r²SCAN relaxation (26 atoms, 36 k-points, 6 steps): 14 s on 16 vCPUs (AMD EPYC).", "r²SCAN single point with band energies, 3 runs (26 atoms, 36 k-points): from 9 s (bands at 15 k-points) to 20 s (bands at 68 k-points) on 16 vCPUs (AMD EPYC), summing to 42 s.", "Together these used 23 vCPU-minutes."]}}